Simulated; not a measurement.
{"material": "amorphous B₆₉N₃₁ at 2.935 g/cm³", "nominal_atomic_percent": {"B": 69.0, "N": 31.0}, "how_its_cells_were_made": "Learned potentials (NEPs) cooled 6 melts of about 100 atoms (starting temperature 4000 to 4600 K) at 8.8 to 40 K/ps, at the stated density. Of several coolings of each, the amorphous one of lowest energy was annealed by the learned potential PET-MAD. The amorphous ones were 6 from NEP89. VASP, in r²SCAN+rVV10 without spin, then relaxed each glass's atoms at 0 K. Springs hindered gas molecules from forming while it was hot. The density is an input. So fast a quench leaves far more dangling bonds than a real film has, and the composition may really crystallise or unmix.", "cell": "Number 1 of 6. One cell's values scatter about the glass's.", "atoms_in_the_cell": {"B": 69, "N": 31}, "structure": {"method": "A learned potential's quench, last relaxed in r²SCAN+rVV10 by our DFT code.", "cubic_cell_side_angstrom": 8.74, "positions_angstrom": {"B": [[7.32, 5.78, 0.98], [3.51, 5.2, 3.8], [5.7, 1.27, 8.71], [8.43, 7.29, 7.24], [5.01, 5.94, 7.22], [1.01, 3.68, 2.71], [8.57, 3.36, 5.82], [5.8, 5.32, 3.82], [3.35, 4.53, 6.45], [0.3, 3.12, 0.81], [4.38, 6.84, 2.24], [2.84, 3.05, 4.39], [2.79, 7.2, 6.54], [7.4, 4.7, 6.08], [8.39, 5.62, 2.91], [0.43, 7.72, 5.49], [5.53, 2.09, 1.44], [8.1, 1.57, 2.21], [6.91, 0.99, 1.24], [2.52, 7.43, 3.96], [4.73, 8.55, 0.13], [1.04, 0.57, 5.59], [7.53, 1.67, 8.41], [6.03, 5.59, 5.54], [5.58, 0.45, 4.25], [7.13, 7.38, 0.08], [8.54, 6.45, 8.72], [7.5, 6.77, 5.92], [5.89, 2.13, 4.45], [5.67, 5.88, 0.22], [7.09, 3.66, 2.48], [4.21, 2.37, 8.67], [8.67, 7.94, 2.02], [8.68, 1.81, 5.35], [3.13, 5.88, 0.07], [4.62, 4.36, 1.66], [7.67, 7.75, 4.4], [8.16, 4.34, 4.49], [1.13, 1.65, 0.45], [5.83, 7.09, 6.28], [3.07, 2.36, 1.85], [5.78, 4.3, 6.67], [3.37, 0.21, 7.75], [5.54, 1.28, 5.78], [8.3, 4.04, 7.34], [2.47, 4.34, 0.16], [6.72, 4.23, 0.33], [0.38, 5.56, 1.31], [1.46, 5.27, 5.01], [0.8, 8.55, 7.25], [2.66, 0.66, 5.19], [4.39, 2.58, 5.34], [8.67, 5.63, 7.17], [7.08, 1.83, 5.62], [0.87, 1.66, 6.87], [8.61, 0.41, 4.36], [4.68, 2.94, 3.62], [6.54, 0.95, 7.05], [2.19, 7.28, 0.36], [4.33, 0.48, 2.94], [5.9, 7.56, 4.35], [4.96, 8.37, 5.64], [6.9, 8.02, 7.18], [5.6, 7.34, 8.06], [1.02, 4.45, 6.63], [2.35, 2.4, 6.95], [6.87, 6.96, 2.2], [3.04, 8.53, 0.99], [1.79, 1.04, 2.81]], "N": [[2.79, 4.56, 4.89], [3.56, 3.43, 0.86], [4.59, 3.69, 6.22], [2.1, 2.67, 3.08], [0.32, 0.57, 2.83], [2.26, 3.89, 7.3], [7.12, 4.67, 3.46], [7.85, 3.27, 8.54], [8.39, 2.98, 2.31], [2.95, 2.1, 5.49], [2.26, 1.11, 1.32], [3.27, 6.47, 3.25], [6.0, 3.55, 1.51], [8.12, 7.04, 3.14], [3.54, 5.94, 7.09], [5.68, 6.72, 3.12], [1.19, 4.3, 1.15], [1.67, 6.85, 5.12], [3.32, 1.69, 7.82], [0.28, 1.04, 8.12], [7.25, 8.22, 1.31], [4.59, 4.41, 3.21], [3.58, 8.42, 6.04], [4.3, 8.28, 1.74], [0.8, 7.02, 1.04], [2.8, 0.19, 3.69], [5.61, 4.62, 8.07], [4.48, 5.78, 1.11], [4.38, 1.92, 2.47], [2.1, 7.98, 7.67], [0.65, 4.8, 3.76]]}}, "density": {"method": "It's an input.", "g_per_cm3": 2.94}, "pressure": {"method": "The static pressure at that density, in r²SCAN+rVV10 by our DFT code.", "known_error": "It was within 1.5 GPa of VASP's in 19 films. It depends on the quench, and isn't a prediction of a deposited film's stress.", "gpa": 9.9}, "thermal_conductivity": {"method": "Calculated by the harmonic theory of Allen and Feldman, in r²SCAN+rVV10 without spin, by our plane-wave PAW DFT code. That relaxed the cell's atoms again at its volume, to 0.003 eV/Å, and found its force constants by perturbation theory, at 500 eV and the k-point (¼, ¼, ¼). They were interpolated to 4×4×4 wavevectors, with the long-ranged forces of the Born charges. A mode's diffusivity sums its couplings to the others by the heat flux, and we gave that sum's delta function a Gaussian's standard deviation of 2.5 meV, which is four spacings of the lower half of the modes. The modes have Bose–Einstein statistics, and the structure is frozen at every temperature. Anharmonicity, the long free paths of sound waves, any electrons' heat and a film's interfaces are left out.", "known_error": "It failed its check, and can read far too low. For 17 films of silicon nitride, silicon and carbon at room temperature, it gave a median 0.7 of the measured value, and 0.4 to 1.0 for eight in ten. It told them apart no better than one constant does. Hydrogenated silicon came out at a third of the measured value, and a bulk diamond-like carbon at under a tenth. Three carbon films read 0.8 to 1.5 at room temperature, and 0.4 to 0.9 at 100 K.", "cautions": ["Some of these results are doubtful; see the notes after them."], "at_300_k_w_per_m_k": 2.02, "along_x_y_and_z_at_300_k_w_per_m_k": [1.93, 2.3, 1.84], "by_temperature_w_per_m_k": {"100 K": 0.471, "150 K": 0.908, "200 K": 1.34, "250 K": 1.72, "300 K": 2.02, "400 K": 2.46, "500 K": 2.74, "600 K": 2.92}, "notes_on_the_results": {"cautions": ["In this cell, halving or doubling the Gaussian changes the value at 300 K by 11%.", "In this cell, halving or doubling the Gaussian changes the value at 100 K by 35%."]}}, "dielectric_response": {"method": "Perturbation theory in r²SCAN+rVV10 by our DFT code, on a shifted 2×2×2 mesh, with the ions' part from the harmonic modes at Γ. One soft mode can dominate that part in a cell.", "known_error": "These weren't checked against measurements, and defect levels in a quenched cell's gap can inflate them. In 16 cells the electronic constant was a median 7% above that of a method in VASP, and the static one 11%.", "electronic_dielectric_constant": 10.8, "static_dielectric_constant": 15.9, "mean_born_charges_e": {"B": 1.02, "N": -2.28}}, "run_times": ["r²SCAN+rVV10 relaxation, perturbation theory with a field and Allen–Feldman sums in our DFT code (100 atoms): 326 s on 16 vCPUs (AMD EPYC)."]}